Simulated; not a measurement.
{"material": "amorphous Si₀.₉Ba₀.₁O₁.₆₃N₀.₁₈ on GaN", "family": "amorphous insulators on GaN and silicon carbide", "design": {"channel": "GaN", "host": "Si", "guest": "Ba", "share": 0.1, "nitrogen": 0.1}, "what": "one periodic stack of amorphous Si₀.₉Ba₀.₁O₁.₆₃N₀.₁₈ and GaN(0001), with two interfaces", "formula": "Ba4Ga120H18N128O77Si38", "method": "Quenched from the melt with the learned potential PET-MAD, and partly relaxed in r²SCAN with the channel's inner planes held. The barriers use this stack's line-up, HSE06 edges for the channel, and dielectric-dependent PBE0 edges for the vibrating glass. The channel is two mirrored halves, whose backs are capped with hydrogen and face each other across a gap.", "check_against_measurements": {"summary": "Barriers for holes were compared with 18 photoemission values from three groups, mostly of simple oxides on GaN. A change of insulator within one group's values was 0.63 eV off, against 1.03 eV for predicting no change, but among the metal oxides alone it was hardly better than predicting no change. Barriers for electrons failed the same check (1.6 eV off, no better than no change), and oxynitrides, the interface's own dipole and the other properties are unchecked.", "properties": {"barrier for holes": {"bar": "missed, with an error in a change of 0.63 eV, where 0.5 was allowed and predicting no change gives 1.03", "least_change_taken_as_resolved": "0.65 eV"}}, "failed": {"barrier for electrons": "an error in a change of 1.63 eV, against a bar of 0.50 and 1.60 for predicting no change"}}, "known_limit": "Against 12 measured cases on GaN and SiC, ten of this method's conduction edges were within about 0.8 eV, as often high as low. MgO's was about 3 eV too low, and that of an oxide of Al and Ti 1.5 eV too high. So a change in the barrier for electrons between insulators was no better than predicting none.", "caveats": ["By our own rule, a cell is partly crystallised if its cations' strongest Bragg peak is over half a perfect crystal's. Glassy ones have 0.15 to 0.4 of it, and some lie between.", "The hybrid's gaps of these glasses can miss those of real films by about 2 eV either way. Silica's is 9.9 eV against a measured 8.9 (Afanas'ev and Stesmans, 2000), and MgO's barriers on GaN are 2.3 eV for holes and 0.1 for electrons, against a measured 1.2 and 2.8 (Supardan and colleagues, 2019)."], "against_photoemission": "This very pair wasn't compared. In the check's SiO₂ on GaN, the barrier for holes is within 0.1 eV of the median of 2 series of measurements (whose values span 1.2 eV). Nitrogen moves the valence edge, and this design may miss by another amount.", "quench_ps": 13.8, "partly_crystallised": false, "strongest_bragg_peak_of_the_cations": 0.207, "barriers_ev": {"electrons": 3.23, "holes": 0.919}, "r2scan_gap_at_one_k_point_ev": 0.703, "largest_force_left_ev_angstrom": 0.047, "structure_from_learned_potential": {"lattice_angstrom": [[9.567, 5.524, 0.0], [-9.567, 5.524, 0.0], [0.0, 0.0, 47.285]], "sites_fractional": [["Ga", 0.9958, 0.5017, 0.5879], ["Ga", 0.1636, 0.8291, 0.5914], ["Ga", 0.0123, 0.9987, 0.5947], ["Ga", 0.1523, 0.3343, 0.6028], ["Ga", 0.335, 0.6707, 0.5922], ["Ga", 0.3396, 0.1613, 0.595], ["Ga", 0.4975, 0.4982, 0.5992], ["Ga", 0.6655, 0.8386, 0.5885], ["Ga", 0.502, 0.0065, 0.5915], ["Ga", 0.6678, 0.3359, 0.5907], ["Ga", 0.8376, 0.6687, 0.5924], ["Ga", 0.8248, 0.1667, 0.5884], ["N", 0.1705, 0.6665, 0.5773], ["N", 0.3308, 0.9953, 0.5782], ["N", 0.173, 0.1766, 0.5844], ["N", 0.3269, 0.4954, 0.5852], ["N", 0.498, 0.8321, 0.5774], ["N", 0.499, 0.3373, 0.5812], ["N", 0.6626, 0.6665, 0.5823], ["N", 0.8397, 0.0028, 0.5819], ["N", 0.664, 0.1681, 0.5765], ["N", 0.8295, 0.5033, 0.577], ["N", 0.0007, 0.8334, 0.5775], ["N", 0.9974, 0.329, 0.5802], ["Ga", 0.1684, 0.6682, 0.5372], ["Ga", 0.3326, 0.9995, 0.5378], ["Ga", 0.1685, 0.1695, 0.5407], ["Ga", 0.3319, 0.4981, 0.5407], ["Ga", 0.4984, 0.8329, 0.5369], ["Ga", 0.4992, 0.3341, 0.5393], ["Ga", 0.6655, 0.6643, 0.5391], ["Ga", 0.8357, 0.0003, 0.538], ["Ga", 0.6655, 0.1668, 0.5364], ["Ga", 0.8325, 0.5007, 0.537], ["Ga", 0.0003, 0.8331, 0.5375], ["Ga", 0.002, 0.3332, 0.5383], ["N", 0.0, 0.5, 0.5249], ["N", 0.1667, 0.8333, 0.5249], ["N", 0.0, 0.0, 0.5249], ["N", 0.1667, 0.3333, 0.5249], ["N", 0.3333, 0.6667, 0.5249], ["N", 0.3333, 0.1667, 0.5249], ["N", 0.5, 0.5, 0.5249], ["N", 0.6667, 0.8333, 0.5249], ["N", 0.5, 0.0, 0.5249], ["N", 0.6667, 0.3333, 0.5249], ["N", 0.8333, 0.6667, 0.5249], ["N", 0.8333, 0.1667, 0.5249], ["Ga", 0.0, 0.5, 0.4835], ["Ga", 0.1667, 0.8333, 0.4835], ["Ga", 0.0, 0.0, 0.4835], ["Ga", 0.1667, 0.3333, 0.4835], ["Ga", 0.3333, 0.6667, 0.4835], ["Ga", 0.3333, 0.1667, 0.4835], ["Ga", 0.5, 0.5, 0.4835], ["Ga", 0.6667, 0.8333, 0.4835], ["Ga", 0.5, 0.0, 0.4835], ["Ga", 0.6667, 0.3333, 0.4835], ["Ga", 0.8333, 0.6667, 0.4835], ["Ga", 0.8333, 0.1667, 0.4835], ["N", 0.1667, 0.6667, 0.47], ["N", 0.3333, 1.0, 0.47], ["N", 0.1667, 0.1667, 0.47], ["N", 0.3333, 0.5, 0.47], ["N", 0.5, 0.8333, 0.47], ["N", 0.5, 0.3333, 0.47], ["N", 0.6667, 0.6667, 0.47], ["N", 0.8333, 1.0, 0.47], ["N", 0.6667, 0.1667, 0.47], ["N", 0.8333, 0.5, 0.47], ["N", 0.0, 0.8333, 0.47], ["N", 1.0, 0.3333, 0.47], ["Ga", 0.1667, 0.6667, 0.4286], ["Ga", 0.3333, 1.0, 0.4286], ["Ga", 0.1667, 0.1667, 0.4286], ["Ga", 0.3333, 0.5, 0.4286], ["Ga", 0.5, 0.8333, 0.4286], ["Ga", 0.5, 0.3333, 0.4286], ["Ga", 0.6667, 0.6667, 0.4286], ["Ga", 0.8333, 1.0, 0.4286], ["Ga", 0.6667, 0.1667, 0.4286], ["Ga", 0.8333, 0.5, 0.4286], ["Ga", 0.0, 0.8333, 0.4286], ["Ga", 1.0, 0.3333, 0.4286], ["N", 0.0, 0.5, 0.4151], ["N", 0.1667, 0.8333, 0.4151], ["N", 0.0, 0.0, 0.4151], ["N", 0.1667, 0.3333, 0.4151], ["N", 0.3333, 0.6667, 0.4151], ["N", 0.3333, 0.1667, 0.4151], ["N", 0.5, 0.5, 0.4151], ["N", 0.6667, 0.8333, 0.4151], ["N", 0.5, 0.0, 0.4151], ["N", 0.6667, 0.3333, 0.4151], ["N", 0.8333, 0.6667, 0.4151], ["N", 0.8333, 0.1667, 0.4151], ["Ga", 0.0, 0.5, 0.3737], ["Ga", 0.1667, 0.8333, 0.3737], ["Ga", 0.0, 0.0, 0.3737], ["Ga", 0.1667, 0.3333, 0.3737], ["Ga", 0.3333, 0.6667, 0.3737], ["Ga", 0.3333, 0.1667, 0.3737], ["Ga", 0.5, 0.5, 0.3737], ["Ga", 0.6667, 0.8333, 0.3737], ["Ga", 0.5, 0.0, 0.3737], ["Ga", 0.6667, 0.3333, 0.3737], ["Ga", 0.8333, 0.6667, 0.3737], ["Ga", 0.8333, 0.1667, 0.3737], ["N", 0.1667, 0.6667, 0.3601], ["N", 0.3333, 1.0, 0.3601], ["N", 0.1667, 0.1667, 0.3601], ["N", 0.3333, 0.5, 0.3601], ["N", 0.5, 0.8333, 0.3601], ["N", 0.5, 0.3333, 0.3601], ["N", 0.6667, 0.6667, 0.3601], ["N", 0.8333, 1.0, 0.3601], ["N", 0.6667, 0.1667, 0.3601], ["N", 0.8333, 0.5, 0.3601], ["N", 0.0, 0.8333, 0.3601], ["N", 1.0, 0.3333, 0.3601], ["H", 0.3333, 1.0, 0.3386], ["H", 0.1667, 0.1667, 0.3386], ["H", 0.3333, 0.5, 0.3386], ["H", 0.5, 0.8333, 0.3386], ["H", 0.6667, 0.6667, 0.3386], ["H", 0.6667, 0.1667, 0.3386], ["H", 0.8333, 0.5, 0.3386], ["H", 0.0, 0.8333, 0.3386], ["H", 1.0, 0.3333, 0.3386], ["Ga", 0.003, 0.5057, 0.0033], ["Ga", 0.1739, 0.8325, 0.9992], ["Ga", 0.006, 0.9949, 0.996], ["Ga", 0.1776, 0.3348, 0.9961], ["Ga", 0.3335, 0.6659, 0.9995], ["Ga", 0.3412, 0.1634, 0.0018], ["Ga", 0.5024, 0.5043, 0.0005], ["Ga", 0.6676, 0.8357, 0.0052], ["Ga", 0.5029, 0.0044, 0.999], ["Ga", 0.6666, 0.3392, 0.0011], ["Ga", 0.8334, 0.6679, 0.9998], ["Ga", 0.8343, 0.1782, 0.9966], ["N", 0.1712, 0.6684, 0.0148], ["N", 0.3358, 0.9949, 0.0152], ["N", 0.1689, 0.164, 0.0109], ["N", 0.333, 0.4999, 0.0131], ["N", 0.4997, 0.8328, 0.0139], ["N", 0.5005, 0.3381, 0.0146], ["N", 0.6668, 0.669, 0.0148], ["N", 0.8391, 0.0066, 0.0094], ["N", 0.6699, 0.1714, 0.0136], ["N", 0.8316, 0.5039, 0.0154], ["N", 0.0053, 0.833, 0.0126], ["N", 0.0086, 0.3345, 0.0119], ["Ga", 0.1678, 0.6678, 0.0553], ["Ga", 0.3336, 0.9986, 0.0554], ["Ga", 0.1668, 0.1666, 0.0536], ["Ga", 0.3325, 0.4996, 0.0544], ["Ga", 0.4983, 0.8331, 0.0552], ["Ga", 0.5005, 0.3341, 0.0553], ["Ga", 0.6665, 0.6655, 0.0557], ["Ga", 0.8361, 0.0029, 0.0541], ["Ga", 0.6672, 0.1671, 0.0545], ["Ga", 0.8325, 0.5005, 0.0557], ["Ga", 0.0013, 0.8333, 0.0541], ["Ga", 0.0019, 0.3331, 0.0539], ["N", 0.0, 0.5, 0.0685], ["N", 0.1667, 0.8333, 0.0685], ["N", 0.0, 0.0, 0.0685], ["N", 0.1667, 0.3333, 0.0685], ["N", 0.3333, 0.6667, 0.0685], ["N", 0.3333, 0.1667, 0.0685], ["N", 0.5, 0.5, 0.0685], ["N", 0.6667, 0.8333, 0.0685], ["N", 0.5, 0.0, 0.0685], ["N", 0.6667, 0.3333, 0.0685], ["N", 0.8333, 0.6667, 0.0685], ["N", 0.8333, 0.1667, 0.0685], ["Ga", 0.0, 0.5, 0.1099], ["Ga", 0.1667, 0.8333, 0.1099], ["Ga", 0.0, 0.0, 0.1099], ["Ga", 0.1667, 0.3333, 0.1099], ["Ga", 0.3333, 0.6667, 0.1099], ["Ga", 0.3333, 0.1667, 0.1099], ["Ga", 0.5, 0.5, 0.1099], ["Ga", 0.6667, 0.8333, 0.1099], ["Ga", 0.5, 0.0, 0.1099], ["Ga", 0.6667, 0.3333, 0.1099], ["Ga", 0.8333, 0.6667, 0.1099], ["Ga", 0.8333, 0.1667, 0.1099], ["N", 0.1667, 0.6667, 0.1234], ["N", 0.3333, 1.0, 0.1234], ["N", 0.1667, 0.1667, 0.1234], ["N", 0.3333, 0.5, 0.1234], ["N", 0.5, 0.8333, 0.1234], ["N", 0.5, 0.3333, 0.1234], ["N", 0.6667, 0.6667, 0.1234], ["N", 0.8333, 1.0, 0.1234], ["N", 0.6667, 0.1667, 0.1234], ["N", 0.8333, 0.5, 0.1234], ["N", 0.0, 0.8333, 0.1234], ["N", 1.0, 0.3333, 0.1234], ["Ga", 0.1667, 0.6667, 0.1648], ["Ga", 0.3333, 1.0, 0.1648], ["Ga", 0.1667, 0.1667, 0.1648], ["Ga", 0.3333, 0.5, 0.1648], ["Ga", 0.5, 0.8333, 0.1648], ["Ga", 0.5, 0.3333, 0.1648], ["Ga", 0.6667, 0.6667, 0.1648], ["Ga", 0.8333, 1.0, 0.1648], ["Ga", 0.6667, 0.1667, 0.1648], ["Ga", 0.8333, 0.5, 0.1648], ["Ga", 0.0, 0.8333, 0.1648], ["Ga", 1.0, 0.3333, 0.1648], ["N", 0.0, 0.5, 0.1783], ["N", 0.1667, 0.8333, 0.1783], ["N", 0.0, 0.0, 0.1783], ["N", 0.1667, 0.3333, 0.1783], ["N", 0.3333, 0.6667, 0.1783], ["N", 0.3333, 0.1667, 0.1783], ["N", 0.5, 0.5, 0.1783], ["N", 0.6667, 0.8333, 0.1783], ["N", 0.5, 0.0, 0.1783], ["N", 0.6667, 0.3333, 0.1783], ["N", 0.8333, 0.6667, 0.1783], ["N", 0.8333, 0.1667, 0.1783], ["Ga", 0.0, 0.5, 0.2197], ["Ga", 0.1667, 0.8333, 0.2197], ["Ga", 0.0, 0.0, 0.2197], ["Ga", 0.1667, 0.3333, 0.2197], ["Ga", 0.3333, 0.6667, 0.2197], ["Ga", 0.3333, 0.1667, 0.2197], ["Ga", 0.5, 0.5, 0.2197], ["Ga", 0.6667, 0.8333, 0.2197], ["Ga", 0.5, 0.0, 0.2197], ["Ga", 0.6667, 0.3333, 0.2197], ["Ga", 0.8333, 0.6667, 0.2197], ["Ga", 0.8333, 0.1667, 0.2197], ["N", 0.1667, 0.6667, 0.2332], ["N", 0.3333, 1.0, 0.2332], ["N", 0.1667, 0.1667, 0.2332], ["N", 0.3333, 0.5, 0.2332], ["N", 0.5, 0.8333, 0.2332], ["N", 0.5, 0.3333, 0.2332], ["N", 0.6667, 0.6667, 0.2332], ["N", 0.8333, 1.0, 0.2332], ["N", 0.6667, 0.1667, 0.2332], ["N", 0.8333, 0.5, 0.2332], ["N", 0.0, 0.8333, 0.2332], ["N", 1.0, 0.3333, 0.2332], ["H", 0.3333, 1.0, 0.2548], ["H", 0.1667, 0.1667, 0.2548], ["H", 0.3333, 0.5, 0.2548], ["H", 0.5, 0.8333, 0.2548], ["H", 0.6667, 0.6667, 0.2548], ["H", 0.6667, 0.1667, 0.2548], ["H", 0.8333, 0.5, 0.2548], ["H", 0.0, 0.8333, 0.2548], ["H", 1.0, 0.3333, 0.2548], ["O", 0.1519, 0.2022, 0.69], ["O", 0.9492, 0.0535, 0.7771], ["O", 0.4094, 0.1413, 0.9682], ["O", 0.3122, 0.1047, 0.6731], ["O", 0.5015, 0.1955, 0.8134], ["O", 0.1571, 0.6584, 0.9178], ["Si", 0.8136, 0.8804, 0.8401], ["O", 0.3215, 0.6654, 0.9608], ["O", 0.5633, 0.7298, 0.9022], ["Si", 0.5839, 0.8527, 0.7446], ["Si", 0.0076, 0.5469, 0.8511], ["O", 0.0137, 0.5262, 0.6244], ["Si", 0.6455, 0.5717, 0.8517], ["O", 0.8352, 0.6797, 0.7199], ["O", 0.5625, 0.9238, 0.7177], ["O", 0.6313, 0.7338, 0.7402], ["Si", 0.5044, 0.0696, 0.8322], ["O", 0.8883, 0.4427, 0.9189], ["O", 0.0441, 0.3663, 0.6994], ["O", 0.0155, 0.9675, 0.9569], ["Si", 0.0258, 0.4695, 0.7217], ["O", 0.8637, 0.2541, 0.9591], ["O", 0.8311, 0.1846, 0.8016], ["Si", 0.514, 0.5733, 0.8916], ["O", 0.6314, 0.8839, 0.667], ["O", 0.4269, 0.3617, 0.6906], ["N", 0.1725, 0.217, 0.8147], ["O", 0.0265, 0.6084, 0.7102], ["O", 0.4953, 0.5144, 0.9621], ["Si", 0.5186, 0.8888, 0.6476], ["O", 0.9703, 0.5279, 0.9666], ["O", 0.1459, 0.1731, 0.8753], ["O", 0.8782, 0.3891, 0.843], ["O", 0.0731, 0.9693, 0.6289], ["O", 0.1577, 0.0082, 0.774], ["Si", 0.2912, 0.3561, 0.793], ["O", 0.6772, 0.4502, 0.6688], ["Si", 0.55, 0.4836, 0.6704], ["O", 0.7515, 0.9079, 0.8683], ["O", 0.8412, 0.8812, 0.6497], ["O", 0.6053, 0.9918, 0.6219], ["Si", 0.0724, 0.1515, 0.8455], ["O", 0.6444, 0.4556, 0.8313], ["Si", 0.7218, 0.3402, 0.6579], ["Si", 0.2974, 0.2046, 0.696], ["O", 0.4544, 0.3919, 0.7931], ["O", 0.613, 0.6273, 0.6887], ["O", 0.434, 0.3023, 0.9287], ["Si", 0.2319, 0.9896, 0.746], ["O", 0.8901, 0.1182, 0.6749], ["Si", 0.719, 0.7256, 0.7137], ["N", 0.0908, 0.3418, 0.6445], ["Si", 0.2576, 0.7599, 0.6501], ["O", 0.6692, 0.1351, 0.8439], ["Si", 0.8317, 0.2292, 0.835], ["Si", 0.1127, 0.1218, 0.7831], ["O", 0.0122, 0.6645, 0.828], ["Si", 0.3769, 0.4062, 0.9413], ["Si", 0.995, 0.737, 0.7088], ["Si", 0.2723, 0.755, 0.9423], ["O", 0.8008, 0.7102, 0.9641], ["O", 0.8713, 0.392, 0.7393], ["Si", 0.0422, 0.6451, 0.796], ["O", 0.4938, 0.5727, 0.8561], ["Ba", 0.9817, 0.2184, 0.9126], ["O", 0.7025, 0.9924, 0.7625], ["Si", 0.7097, 0.8819, 0.902], ["O", 0.4974, 0.4907, 0.6386], ["Si", 0.5589, 0.0037, 0.9307], ["Si", 0.5731, 0.3548, 0.8044], ["Si", 0.0366, 0.4642, 0.6523], ["Si", 0.431, 0.0854, 0.6578], ["Si", 0.3721, 0.8559, 0.7819], ["N", 0.6803, 0.3538, 0.9607], ["O", 0.8114, 0.8881, 0.7037], ["O", 0.4345, 0.1311, 0.6251], ["Si", 0.9065, 0.8187, 0.9415], ["O", 0.405, 0.025, 0.8596], ["O", 0.5395, 0.1406, 0.9225], ["N", 0.4532, 0.9306, 0.8113], ["O", 0.1557, 0.51, 0.7429], ["O", 0.7441, 0.9136, 0.813], ["O", 0.2217, 0.3294, 0.9561], ["Ba", 0.6055, 0.1503, 0.7306], ["N", 0.0003, 0.47, 0.7895], ["O", 0.4475, 0.7818, 0.7648], ["O", 0.1672, 0.6125, 0.6665], ["O", 0.8336, 0.8652, 0.9169], ["O", 0.2744, 0.494, 0.7916], ["O", 0.6945, 0.3764, 0.7801], ["O", 0.9814, 0.9818, 0.8377], ["O", 0.9485, 0.1972, 0.8499], ["O", 0.0095, 0.8006, 0.6769], ["O", 0.5701, 0.9918, 0.9645], ["O", 0.3998, 0.8702, 0.9214], ["Si", 0.8042, 0.0357, 0.7894], ["O", 0.5923, 0.1876, 0.6712], ["Si", 0.994, 0.6117, 0.9118], ["O", 0.3563, 0.9632, 0.7574], ["Si", 0.8444, 0.3902, 0.9518], ["N", 0.6934, 0.0124, 0.9134], ["O", 0.6473, 0.5462, 0.8863], ["O", 0.8735, 0.6867, 0.6297], ["O", 0.3766, 0.4756, 0.9101], ["O", 0.1146, 0.8635, 0.7273], ["Si", 0.861, 0.4564, 0.7707], ["Ba", 0.2698, 0.0447, 0.8987], ["Ba", 0.3786, 0.7641, 0.8608], ["O", 0.2136, 0.2631, 0.7644], ["O", 0.1523, 0.5528, 0.8535], ["O", 0.976, 0.7405, 0.9238], ["O", 0.88, 0.3916, 0.6688], ["O", 0.769, 0.7172, 0.8395], ["N", 0.2082, 0.7104, 0.7845], ["N", 0.3955, 0.9163, 0.6634], ["Si", 0.9585, 0.8316, 0.6466], ["O", 0.307, 0.1332, 0.7261], ["O", 0.9187, 0.6277, 0.7735], ["Si", 0.7952, 0.9496, 0.6743], ["O", 0.9679, 0.6096, 0.8783], ["Si", 0.5249, 0.2429, 0.9457], ["Si", 0.1697, 0.5399, 0.7769], ["Si", 0.0491, 0.2535, 0.6767], ["O", 0.3848, 0.7356, 0.6326], ["O", 0.2152, 0.8374, 0.9613], ["O", 0.7257, 0.3189, 0.625], ["O", 0.1773, 0.8044, 0.6289]]}, "structure_after_r2scan": {"lattice_angstrom": [[9.567, 5.524, 0.0], [-9.567, 5.524, 0.0], [0.0, 0.0, 47.285]], "sites_fractional": [["Ga", 0.9959, 0.5004, 0.5885], ["Ga", 0.1634, 0.8274, 0.5918], ["Ga", 0.0116, 0.9966, 0.5954], ["Ga", 0.1511, 0.3325, 0.6033], ["Ga", 0.3348, 0.6696, 0.5925], ["Ga", 0.3399, 0.1593, 0.5955], ["Ga", 0.4965, 0.4959, 0.5993], ["Ga", 0.665, 0.8374, 0.5894], ["Ga", 0.5019, 0.0049, 0.5921], ["Ga", 0.6681, 0.3338, 0.5913], ["Ga", 0.8365, 0.667, 0.5925], ["Ga", 0.8248, 0.1658, 0.5895], ["N", 0.1703, 0.6651, 0.5776], ["N", 0.3307, 0.9938, 0.5784], ["N", 0.1728, 0.1743, 0.5848], ["N", 0.3266, 0.4943, 0.5852], ["N", 0.4979, 0.831, 0.5776], ["N", 0.4991, 0.3353, 0.5815], ["N", 0.6617, 0.6651, 0.5823], ["N", 0.8394, 0.0019, 0.5821], ["N", 0.6636, 0.1659, 0.5768], ["N", 0.8295, 0.5015, 0.5773], ["N", 0.0009, 0.8323, 0.5777], ["N", 0.9971, 0.3279, 0.5804], ["Ga", 0.1684, 0.668, 0.5374], ["Ga", 0.3326, 0.9993, 0.538], ["Ga", 0.1686, 0.1694, 0.541], ["Ga", 0.3317, 0.4979, 0.5409], ["Ga", 0.4985, 0.8329, 0.5372], ["Ga", 0.4993, 0.3339, 0.5396], ["Ga", 0.6653, 0.6644, 0.5393], ["Ga", 0.8357, 0.0003, 0.5384], ["Ga", 0.6656, 0.1666, 0.5367], ["Ga", 0.8325, 0.5005, 0.5373], ["Ga", 0.0005, 0.8331, 0.5378], ["Ga", 0.0018, 0.3329, 0.5386], ["N", 0.0, 0.5, 0.5249], ["N", 0.1667, 0.8333, 0.5249], ["N", 0.0, 0.0, 0.5249], ["N", 0.1667, 0.3333, 0.5249], ["N", 0.3333, 0.6667, 0.5249], ["N", 0.3333, 0.1667, 0.5249], ["N", 0.5, 0.5, 0.5249], ["N", 0.6667, 0.8333, 0.5249], ["N", 0.5, 0.0, 0.5249], ["N", 0.6667, 0.3333, 0.5249], ["N", 0.8333, 0.6667, 0.5249], ["N", 0.8333, 0.1667, 0.5249], ["Ga", 0.0, 0.5, 0.4835], ["Ga", 0.1667, 0.8333, 0.4835], ["Ga", 0.0, 0.0, 0.4835], ["Ga", 0.1667, 0.3333, 0.4835], ["Ga", 0.3333, 0.6667, 0.4835], ["Ga", 0.3333, 0.1667, 0.4835], ["Ga", 0.5, 0.5, 0.4835], ["Ga", 0.6667, 0.8333, 0.4835], ["Ga", 0.5, 0.0, 0.4835], ["Ga", 0.6667, 0.3333, 0.4835], ["Ga", 0.8333, 0.6667, 0.4835], ["Ga", 0.8333, 0.1667, 0.4835], ["N", 0.1667, 0.6667, 0.47], ["N", 0.3333, 1.0, 0.47], ["N", 0.1667, 0.1667, 0.47], ["N", 0.3333, 0.5, 0.47], ["N", 0.5, 0.8333, 0.47], ["N", 0.5, 0.3333, 0.47], ["N", 0.6667, 0.6667, 0.47], ["N", 0.8333, 1.0, 0.47], ["N", 0.6667, 0.1667, 0.47], ["N", 0.8333, 0.5, 0.47], ["N", 0.0, 0.8333, 0.47], ["N", 1.0, 0.3333, 0.47], ["Ga", 0.1667, 0.6667, 0.4286], ["Ga", 0.3333, 1.0, 0.4286], ["Ga", 0.1667, 0.1667, 0.4286], ["Ga", 0.3333, 0.5, 0.4286], ["Ga", 0.5, 0.8333, 0.4286], ["Ga", 0.5, 0.3333, 0.4286], ["Ga", 0.6667, 0.6667, 0.4286], ["Ga", 0.8333, 1.0, 0.4286], ["Ga", 0.6667, 0.1667, 0.4286], ["Ga", 0.8333, 0.5, 0.4286], ["Ga", 0.0, 0.8333, 0.4286], ["Ga", 1.0, 0.3333, 0.4286], ["N", 0.0, 0.5, 0.4151], ["N", 0.1667, 0.8333, 0.4151], ["N", 0.0, 0.0, 0.4151], ["N", 0.1667, 0.3333, 0.4151], ["N", 0.3333, 0.6667, 0.4151], ["N", 0.3333, 0.1667, 0.4151], ["N", 0.5, 0.5, 0.4151], ["N", 0.6667, 0.8333, 0.4151], ["N", 0.5, 0.0, 0.4151], ["N", 0.6667, 0.3333, 0.4151], ["N", 0.8333, 0.6667, 0.4151], ["N", 0.8333, 0.1667, 0.4151], ["Ga", 0.0, 0.5, 0.3737], ["Ga", 0.1667, 0.8333, 0.3737], ["Ga", 0.0, 0.0, 0.3737], ["Ga", 0.1667, 0.3333, 0.3737], ["Ga", 0.3333, 0.6667, 0.3737], ["Ga", 0.3333, 0.1667, 0.3737], ["Ga", 0.5, 0.5, 0.3737], ["Ga", 0.6667, 0.8333, 0.3737], ["Ga", 0.5, 0.0, 0.3737], ["Ga", 0.6667, 0.3333, 0.3737], ["Ga", 0.8333, 0.6667, 0.3737], ["Ga", 0.8333, 0.1667, 0.3737], ["N", 0.1667, 0.6667, 0.3601], ["N", 0.3333, 1.0, 0.3601], ["N", 0.1667, 0.1667, 0.3601], ["N", 0.3333, 0.5, 0.3601], ["N", 0.5, 0.8333, 0.3601], ["N", 0.5, 0.3333, 0.3601], ["N", 0.6667, 0.6667, 0.3601], ["N", 0.8333, 1.0, 0.3601], ["N", 0.6667, 0.1667, 0.3601], ["N", 0.8333, 0.5, 0.3601], ["N", 0.0, 0.8333, 0.3601], ["N", 1.0, 0.3333, 0.3601], ["H", 0.3333, 1.0, 0.3386], ["H", 0.1667, 0.1667, 0.3386], ["H", 0.3333, 0.5, 0.3386], ["H", 0.5, 0.8333, 0.3386], ["H", 0.6667, 0.6667, 0.3386], ["H", 0.6667, 0.1667, 0.3386], ["H", 0.8333, 0.5, 0.3386], ["H", 0.0, 0.8333, 0.3386], ["H", 1.0, 0.3333, 0.3386], ["Ga", 0.0013, 0.5052, 0.0033], ["Ga", 0.1723, 0.8319, 0.9994], ["Ga", 0.0049, 0.9946, 0.996], ["Ga", 0.1754, 0.3341, 0.9965], ["Ga", 0.3318, 0.6656, 0.9995], ["Ga", 0.3398, 0.1626, 0.0021], ["Ga", 0.5003, 0.5035, 0.0008], ["Ga", 0.6663, 0.8351, 0.0042], ["Ga", 0.5016, 0.0044, 0.9991], ["Ga", 0.6648, 0.3387, 0.001], ["Ga", 0.8313, 0.6683, 0.0], ["Ga", 0.833, 0.1777, 0.9969], ["N", 0.1695, 0.6677, 0.0148], ["N", 0.3343, 0.9942, 0.0154], ["N", 0.1679, 0.1635, 0.0111], ["N", 0.3314, 0.4997, 0.0133], ["N", 0.4989, 0.8325, 0.0137], ["N", 0.4993, 0.3376, 0.0148], ["N", 0.6649, 0.6686, 0.0149], ["N", 0.8381, 0.0062, 0.0095], ["N", 0.6687, 0.1712, 0.0137], ["N", 0.8301, 0.5039, 0.0154], ["N", 0.004, 0.8328, 0.0127], ["N", 0.0072, 0.3345, 0.0121], ["Ga", 0.1676, 0.6677, 0.0552], ["Ga", 0.3335, 0.9984, 0.0554], ["Ga", 0.1666, 0.1665, 0.0536], ["Ga", 0.3322, 0.4997, 0.0544], ["Ga", 0.4984, 0.8331, 0.0549], ["Ga", 0.5005, 0.3342, 0.0553], ["Ga", 0.6663, 0.6657, 0.0556], ["Ga", 0.8357, 0.0027, 0.0538], ["Ga", 0.667, 0.1671, 0.0544], ["Ga", 0.8322, 0.5006, 0.0556], ["Ga", 0.0012, 0.8333, 0.054], ["Ga", 0.0018, 0.3331, 0.0539], ["N", 0.0, 0.5, 0.0685], ["N", 0.1667, 0.8333, 0.0685], ["N", 0.0, 0.0, 0.0685], ["N", 0.1667, 0.3333, 0.0685], ["N", 0.3333, 0.6667, 0.0685], ["N", 0.3333, 0.1667, 0.0685], ["N", 0.5, 0.5, 0.0685], ["N", 0.6667, 0.8333, 0.0685], ["N", 0.5, 0.0, 0.0685], ["N", 0.6667, 0.3333, 0.0685], ["N", 0.8333, 0.6667, 0.0685], ["N", 0.8333, 0.1667, 0.0685], ["Ga", 0.0, 0.5, 0.1099], ["Ga", 0.1667, 0.8333, 0.1099], ["Ga", 0.0, 0.0, 0.1099], ["Ga", 0.1667, 0.3333, 0.1099], ["Ga", 0.3333, 0.6667, 0.1099], ["Ga", 0.3333, 0.1667, 0.1099], ["Ga", 0.5, 0.5, 0.1099], ["Ga", 0.6667, 0.8333, 0.1099], ["Ga", 0.5, 0.0, 0.1099], ["Ga", 0.6667, 0.3333, 0.1099], ["Ga", 0.8333, 0.6667, 0.1099], ["Ga", 0.8333, 0.1667, 0.1099], ["N", 0.1667, 0.6667, 0.1234], ["N", 0.3333, 1.0, 0.1234], ["N", 0.1667, 0.1667, 0.1234], ["N", 0.3333, 0.5, 0.1234], ["N", 0.5, 0.8333, 0.1234], ["N", 0.5, 0.3333, 0.1234], ["N", 0.6667, 0.6667, 0.1234], ["N", 0.8333, 1.0, 0.1234], ["N", 0.6667, 0.1667, 0.1234], ["N", 0.8333, 0.5, 0.1234], ["N", 0.0, 0.8333, 0.1234], ["N", 1.0, 0.3333, 0.1234], ["Ga", 0.1667, 0.6667, 0.1648], ["Ga", 0.3333, 1.0, 0.1648], ["Ga", 0.1667, 0.1667, 0.1648], ["Ga", 0.3333, 0.5, 0.1648], ["Ga", 0.5, 0.8333, 0.1648], ["Ga", 0.5, 0.3333, 0.1648], ["Ga", 0.6667, 0.6667, 0.1648], ["Ga", 0.8333, 1.0, 0.1648], ["Ga", 0.6667, 0.1667, 0.1648], ["Ga", 0.8333, 0.5, 0.1648], ["Ga", 0.0, 0.8333, 0.1648], ["Ga", 1.0, 0.3333, 0.1648], ["N", 0.0, 0.5, 0.1783], ["N", 0.1667, 0.8333, 0.1783], ["N", 0.0, 0.0, 0.1783], ["N", 0.1667, 0.3333, 0.1783], ["N", 0.3333, 0.6667, 0.1783], ["N", 0.3333, 0.1667, 0.1783], ["N", 0.5, 0.5, 0.1783], ["N", 0.6667, 0.8333, 0.1783], ["N", 0.5, 0.0, 0.1783], ["N", 0.6667, 0.3333, 0.1783], ["N", 0.8333, 0.6667, 0.1783], ["N", 0.8333, 0.1667, 0.1783], ["Ga", 0.0, 0.5, 0.2197], ["Ga", 0.1667, 0.8333, 0.2197], ["Ga", 0.0, 0.0, 0.2197], ["Ga", 0.1667, 0.3333, 0.2197], ["Ga", 0.3333, 0.6667, 0.2197], ["Ga", 0.3333, 0.1667, 0.2197], ["Ga", 0.5, 0.5, 0.2197], ["Ga", 0.6667, 0.8333, 0.2197], ["Ga", 0.5, 0.0, 0.2197], ["Ga", 0.6667, 0.3333, 0.2197], ["Ga", 0.8333, 0.6667, 0.2197], ["Ga", 0.8333, 0.1667, 0.2197], ["N", 0.1667, 0.6667, 0.2332], ["N", 0.3333, 1.0, 0.2332], ["N", 0.1667, 0.1667, 0.2332], ["N", 0.3333, 0.5, 0.2332], ["N", 0.5, 0.8333, 0.2332], ["N", 0.5, 0.3333, 0.2332], ["N", 0.6667, 0.6667, 0.2332], ["N", 0.8333, 1.0, 0.2332], ["N", 0.6667, 0.1667, 0.2332], ["N", 0.8333, 0.5, 0.2332], ["N", 0.0, 0.8333, 0.2332], ["N", 1.0, 0.3333, 0.2332], ["H", 0.3333, 1.0, 0.2548], ["H", 0.1667, 0.1667, 0.2548], ["H", 0.3333, 0.5, 0.2548], ["H", 0.5, 0.8333, 0.2548], ["H", 0.6667, 0.6667, 0.2548], ["H", 0.6667, 0.1667, 0.2548], ["H", 0.8333, 0.5, 0.2548], ["H", 0.0, 0.8333, 0.2548], ["H", 1.0, 0.3333, 0.2548], ["O", 0.145, 0.1952, 0.6903], ["O", 0.9372, 0.052, 0.7771], ["O", 0.4103, 0.1402, 0.969], ["O", 0.3087, 0.0985, 0.6737], ["O", 0.486, 0.1894, 0.8145], ["O", 0.1516, 0.6565, 0.918], ["Si", 0.8041, 0.8742, 0.8403], ["O", 0.3155, 0.6628, 0.961], ["O", 0.5585, 0.7256, 0.9039], ["Si", 0.571, 0.8444, 0.7448], ["Si", 0.9958, 0.5417, 0.8513], ["O", 0.0136, 0.5249, 0.625], ["Si", 0.6366, 0.5666, 0.8522], ["O", 0.8248, 0.6702, 0.7203], ["O", 0.5544, 0.9184, 0.7177], ["O", 0.6216, 0.7275, 0.7404], ["Si", 0.4919, 0.0623, 0.8323], ["O", 0.8855, 0.4391, 0.9189], ["O", 0.035, 0.3583, 0.7001], ["O", 0.0131, 0.9664, 0.957], ["Si", 0.0141, 0.46, 0.7227], ["O", 0.8604, 0.2521, 0.9595], ["O", 0.8151, 0.1778, 0.8017], ["Si", 0.5082, 0.5704, 0.8924], ["O", 0.6253, 0.8744, 0.6677], ["O", 0.4203, 0.3553, 0.6906], ["N", 0.1601, 0.2113, 0.8148], ["O", 0.017, 0.5998, 0.7109], ["O", 0.49, 0.5092, 0.9625], ["Si", 0.5156, 0.8837, 0.6482], ["O", 0.967, 0.5253, 0.9667], ["O", 0.1347, 0.1706, 0.8756], ["O", 0.8657, 0.3832, 0.8438], ["O", 0.0675, 0.9653, 0.63], ["O", 0.1436, 0.0039, 0.7738], ["Si", 0.2791, 0.3511, 0.7936], ["O", 0.6714, 0.4443, 0.669], ["Si", 0.544, 0.4776, 0.6706], ["O", 0.7402, 0.9004, 0.8684], ["O", 0.8332, 0.872, 0.65], ["O", 0.6035, 0.9873, 0.6227], ["Si", 0.0611, 0.1467, 0.8457], ["O", 0.6316, 0.4484, 0.832], ["Si", 0.718, 0.3353, 0.6584], ["Si", 0.2909, 0.1983, 0.6963], ["O", 0.4421, 0.3863, 0.7937], ["O", 0.6052, 0.6203, 0.6891], ["O", 0.4257, 0.2962, 0.9293], ["Si", 0.2187, 0.9831, 0.7463], ["O", 0.8842, 0.1105, 0.6751], ["Si", 0.71, 0.7184, 0.7142], ["N", 0.0854, 0.3374, 0.6452], ["Si", 0.2551, 0.7563, 0.6505], ["O", 0.6563, 0.1299, 0.8444], ["Si", 0.8184, 0.2233, 0.8353], ["Si", 0.1004, 0.1188, 0.783], ["O", 0.9977, 0.6578, 0.8284], ["Si", 0.3707, 0.4018, 0.9418], ["Si", 0.9846, 0.7279, 0.7093], ["Si", 0.2676, 0.7532, 0.9423], ["O", 0.7961, 0.7139, 0.9648], ["O", 0.8587, 0.3832, 0.7399], ["Si", 0.0283, 0.6383, 0.7964], ["O", 0.4865, 0.5704, 0.857], ["Ba", 0.9742, 0.221, 0.9115], ["O", 0.6874, 0.9834, 0.763], ["Si", 0.7039, 0.8785, 0.9022], ["O", 0.4931, 0.4852, 0.6386], ["Si", 0.554, 0.001, 0.9306], ["Si", 0.5595, 0.3481, 0.8051], ["Si", 0.0338, 0.4618, 0.653], ["Si", 0.4284, 0.0809, 0.6585], ["Si", 0.3594, 0.8477, 0.7821], ["N", 0.6774, 0.3529, 0.9606], ["O", 0.8063, 0.8811, 0.7043], ["O", 0.4317, 0.1266, 0.6257], ["Si", 0.9021, 0.8182, 0.9415], ["O", 0.3926, 0.0131, 0.8598], ["O", 0.5342, 0.1377, 0.9226], ["N", 0.4456, 0.9273, 0.8106], ["O", 0.1422, 0.4989, 0.7441], ["O", 0.7345, 0.9073, 0.8133], ["O", 0.2163, 0.3264, 0.9567], ["Ba", 0.591, 0.1413, 0.7325], ["N", 0.9863, 0.4633, 0.7902], ["O", 0.4325, 0.7726, 0.7643], ["O", 0.1644, 0.6101, 0.6673], ["O", 0.8301, 0.8639, 0.9167], ["O", 0.2619, 0.4887, 0.7931], ["O", 0.6805, 0.3677, 0.7807], ["O", 0.9716, 0.9765, 0.8383], ["O", 0.9352, 0.19, 0.8498], ["O", 0.0014, 0.7915, 0.6773], ["O", 0.5668, 0.9903, 0.9646], ["O", 0.3948, 0.8682, 0.9215], ["Si", 0.7907, 0.0294, 0.7897], ["O", 0.5896, 0.1827, 0.6717], ["Si", 0.9882, 0.609, 0.912], ["O", 0.3413, 0.9548, 0.7577], ["Si", 0.841, 0.3877, 0.9518], ["N", 0.6892, 0.0099, 0.9138], ["O", 0.6394, 0.5406, 0.8868], ["O", 0.8714, 0.6817, 0.6297], ["O", 0.3705, 0.4711, 0.9106], ["O", 0.1025, 0.8563, 0.7277], ["Si", 0.8473, 0.4481, 0.7712], ["Ba", 0.2637, 0.0439, 0.8987], ["Ba", 0.3714, 0.7578, 0.8599], ["O", 0.2028, 0.2607, 0.7646], ["O", 0.1405, 0.5476, 0.8539], ["O", 0.969, 0.7357, 0.9246], ["O", 0.8769, 0.3903, 0.6692], ["O", 0.7599, 0.711, 0.8398], ["N", 0.1954, 0.7024, 0.7856], ["N", 0.393, 0.9119, 0.6639], ["Si", 0.9529, 0.8253, 0.6472], ["O", 0.2976, 0.1275, 0.7265], ["O", 0.9032, 0.6189, 0.774], ["Si", 0.7897, 0.9418, 0.6748], ["O", 0.959, 0.6065, 0.8787], ["Si", 0.5214, 0.2405, 0.9457], ["Si", 0.1557, 0.5316, 0.778], ["Si", 0.0423, 0.247, 0.6773], ["O", 0.3817, 0.7313, 0.6329], ["O", 0.2111, 0.8355, 0.9615], ["O", 0.7238, 0.3132, 0.6255], ["O", 0.1765, 0.8028, 0.6292]]}, "definitions": "The barrier for holes is the channel's valence edge less the insulator's, and that for electrons is the insulator's conduction edge less the channel's. By our own rule, the glass's valence edge passes over one filled level for every 20 anions, which in oxides usually puts it 0.2 to 0.7 eV under the highest, and with nitrogen can put it further. Its conduction edge passes over up to as many empty levels that are spread over fewer than ten atoms.", "run_times": ["r²SCAN and HSE06 on the channel's crystal (4 atoms): 11 s on 16 vCPUs (Intel Xeon).", "melt, quench and vibrations of the glass with PET-MAD, 6 runs (115 atoms): 1,349 to 2,740 s each on 4 vCPUs (AMD EPYC, Intel Xeon).", "r²SCAN relaxation of the glass in the DFT code, 6 runs (115 atoms): 161 to 673 s each on 16 vCPUs (Intel Xeon).", "levels of the glass in the DFT code, once with HSE06 and twice with dielectric-dependent PBE0, 6 runs (115 atoms): 286 to 429 s each on 16 vCPUs (Intel Xeon).", "melt and quench of the insulator on the channel with PET-MAD, 10 runs (295 atoms): 573 to 3,715 s each on 16 vCPUs (AMD EPYC, Intel Xeon).", "r²SCAN relaxation of the stack in the DFT code, 10 runs (385 atoms): 445 to 1,154 s each on 16 vCPUs (Intel Xeon)."]}